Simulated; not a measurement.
{"formula": "LaTiOsO6", "space_group": "P312", "property": "relaxed structure and formation energy", "method": {"name": "r²SCAN", "program": "dft", "known_error": "On oxides and halides in our tests, it missed measured formation enthalpies by 0.07 eV per atom and volumes by 1% on average. Its competing phases and elements may have used any of our builds. Put on one zero, their energies agreed within 0.13 meV per atom in nine of ten, but about one magnetic run in fifty ended in another state."}, "notes": ["A learned potential took the relaxation's first steps, and DFT finished it. No distortion of lower symmetry was looked for, except any that an order of spins or orbitals brings, so the crystal may be unstable against one.", "The values with spin–orbit coupling rest on a further run, with no atom moved and the spins started along c. All the others leave it out.", "The hull is built from a list of measured and predicted phases of these elements, in the same method. Most of those were relaxed by a learned potential and then loosely by DFT, which in a few left the potential's cell as it was.", "In our tests the cohesive energies of 22 transition metals missed by 0.4 eV per atom on average, and a compound carries its elements' errors in proportion.", "Its gap is called direct or indirect in the zone of the magnetic cell, which is twice as large as the crystal's primitive cell and folds its bands.", "With spin–orbit coupling a gap in r²SCAN is usually too narrow, so it needn't be nearer the real one than the gap without.", "The magnetic orders were compared without spin–orbit coupling, which is strong on Os, and can change which is lowest.", "r²SCAN can choose the wrong magnetic order, or give one to a crystal that really has none."], "caution": "Some of these results are doubtful; see the notes after them.", "values": {"formation_energy_eV_per_atom": -2.642, "energy_above_hull_meV_per_atom": 14, "cohesive_energy_eV_per_atom": 6.4, "band_gap_eV": 1.51, "gap_is_direct": false, "least_direct_gap_eV": 1.6, "density_g_per_cm3": 6.52, "volume_Å3_per_atom": 13.38, "magnetic_order": "antiferromagnetic", "kind_of_order_is_decided_in_this_method": true, "net_moment_μB_per_formula_unit": 0.0, "formation_energy_with_spin_orbit_eV_per_atom": -2.644, "band_gap_with_spin_orbit_eV": 1.25, "dimensions_of_bonding": 3, "is_polar": false, "nearest_neighbours_Å": {"Os–O": 1.96, "Ti–O": 1.96, "La–O": 2.44}, "neighbours": {"La": "6 O at 2.44 Å [LaO₆ octahedron, angles 86 to 95°]", "Ti": "6 O at 1.96 Å [TiO₆ octahedron, angles 81 to 95°]", "Os": "6 O at 1.96 Å [OsO₆ octahedron, angles 81 to 95°]", "O": "1 Os at 1.96 Å, 1 Ti at 1.96 Å (Os–O–Ti 99°) and 1 La at 2.44 Å"}, "shortest_distances_of_other_pairs_Å": {"Ti–Os": 2.99, "La–Ti": 3.96, "La–Os": 3.96}, "lowest_mixture_of_other_formulas": [{"formula": "La2Ti4O11", "space_group": "C2/c", "share_of_atoms": 0.472, "formation_energy_eV_per_atom": -3.536, "structure_is_by_analogy": true}, {"formula": "Os2O5", "space_group": "C2/c", "share_of_atoms": 0.219, "formation_energy_eV_per_atom": -1.088, "structure_is_from": "OQMD"}, {"formula": "La3Os2O10", "space_group": "C2/m", "share_of_atoms": 0.208, "formation_energy_eV_per_atom": -2.541, "structure_is_from": "the Materials Project"}, {"formula": "La4Os6O19", "space_group": "I23", "share_of_atoms": 0.101, "formation_energy_eV_per_atom": -2.094, "structure_is_from": "the Materials Project"}], "energy_above_that_mixture_meV_per_atom": 6}, "structure": {"cell": {"a": 5.171, "c": 5.201}, "sites": [["La", "1a", 0, 0, 0], ["Ti", "1d", "1/3", "2/3", 0.5], ["Os", "1f", "2/3", "1/3", 0.5], ["O", "6l", 0.3708, 0.0005, 0.2918]], "relaxed_in": "r²SCAN", "before_relaxation": {"source": "a calculated one, made by putting other elements into a structure from the Materials Project or the Crystallography Open Database and relaxing it with the learned potential PET-OMat", "space_group": "P312", "cell": {"a": 5.212, "c": 5.236}, "sites": [["La", "1a", 0, 0, 0], ["Ti", "1d", "1/3", "2/3", 0.5], ["Os", "1f", "2/3", "1/3", 0.5], ["O", "6l", 0.3678, 0.0001, 0.2913]]}}, "notes_on_the_results": {"notes": ["Through its 6 O, La shares corners with 6 Ti and 6 Os. Through its 6 O, Ti shares edges with 3 Os, and corners with 6 La. Through its 6 O, Os shares edges with 3 Ti, and corners with 6 La.", "The formation energy is relative to double hcp La, ω-Ti (lower in r²SCAN than its usual form), hcp Os and O₂ molecules.", "The crystal lies 14 meV per atom above another structure of this formula, one from our own calculations in space group P-1. That structure has a formation energy of −2.656 eV per atom and 13.1 Å³ per atom, and is listed with 18 atoms in its primitive cell. On its own mesh of k-points, that structure's gap is 1.2 eV in r²SCAN (a full calculation may find another magnetic order, and a gap that differs by about 1 eV).", "Without a U, the gap in r²SCAN of a compound with moments on an open d shell can be several times too narrow."]}, "run_times": {"relaxation_and_ground_state": ["r²SCAN single point, 10 runs: from 8 s (9 atoms, 81 k-points, light settings) to 36 s (9 atoms, 392 k-points, spin-polarised) on 4 vCPUs (Intel Xeon), summing to 3.3 min.", "r²SCAN single point, 2 runs (spin-polarised): 7 s (18 atoms, 196 k-points) and 49 s (36 atoms, 48 k-points, light settings) on 16 vCPUs.", "r²SCAN relaxation (9 atoms, 96 k-points, spin-polarised, 5 steps): 20 s on 4 vCPUs (Intel Xeon).", "r²SCAN single point with band energies, 3 runs (18 atoms, 196 k-points, spin-polarised): from 16 s (bands at 36 k-points) to 26 s (bands at 21 k-points) on 16 vCPUs (Intel Xeon), summing to 59 s.", "r²SCAN single point with band energies (18 atoms, 32 k-points, bands at 9 k-points, spin-polarised): 28 s on 4 vCPUs (Intel Xeon).", "r²SCAN+SOC single point with band energies, 2 runs (18 atoms, 32 k-points): 14 s (with a search for the band edges over many further k-points) and 24 s (bands at 9 k-points) on 16 vCPUs (Intel Xeon).", "Together these used 57 vCPU-minutes."]}}